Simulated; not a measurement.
{"formula": "Sr4Sb2N", "space_group": "I4/mmm", "property": "plasma frequency and Fermi velocity", "method": {"name": "r²SCAN+rVV10", "program": "The DFT code and BoltzTraP2 26.3.1", "known_error": "In our tests on 28 metals, its plasma frequencies missed the measured ones by 13% in the median and were mostly too high, most of all in the magnets Fe and FeSn, at 1.7 and 2.6 times the measured."}, "notes": ["BoltzTraP2 interpolated the bands from 100 irreducible k-points. The sums over the Fermi surface are at 300 K, without spin–orbit coupling. The plasma frequency is Drude's, unscreened. All electrons are taken to have one mean free path λ, which isn't calculated. Correlations that make electrons heavier are left out.", "These are the figures of the magnetic order that is given, and can change much with that order."], "caution": "The crystal's structure or ground state is in some doubt; see the notes after the results.", "values": {"plasma_frequency_eV": 2.14, "rms_fermi_velocity_1e5_m_per_s": 3.3, "resistivity_times_mean_free_path_1e-16_ohm_m2": 37.1, "lowest_plasma_frequency_eV": 1.49, "highest_plasma_frequency_eV": 2.41, "resistivity_times_mean_free_path_along_best_axis_1e-16_ohm_m2": 29.8, "resistivity_times_mean_free_path_along_worst_axis_1e-16_ohm_m2": 73.7, "spin_polarisation_of_current_percent": -19}, "structure": {"cell": {"a": 5.039, "c": 17.026}, "sites": [["Sr", "4c", 0, 0.5, 0], ["Sr", "4e", 0, 0, 0.1642], ["Sb", "4e", 0, 0, 0.3616], ["N", "2a", 0, 0, 0]], "relaxed_in": "r²SCAN+rVV10", "starting_structure": "a calculated one from the Alexandria database"}, "ground_state": {"method": "r²SCAN+rVV10", "program": "dft", "energy_above_hull_meV_per_atom": 60, "magnetic_order": "ferromagnetic", "kind_of_order_is_decided_in_this_method": false}, "notes_on_the_results": {"notes": ["The plasma frequency is 2.41 eV in the ab plane and 1.49 along c, with a root mean square of 2.14.", "The resistivity times λ is 29.8 × 10⁻¹⁶ Ω m² in the ab plane and 73.7 along c, with a harmonic mean of 37.1.", "The mean plasma frequency is 1.36 eV for the majority spin and 1.65 eV for the minority spin, which add in squares. In these sums the two spins have 0.19 and 0.31 states per eV and atom, with root-mean-square velocities of 3.39 and 3.24 × 10⁵ m/s. With one relaxation time, the current's spin polarisation is 19%, in favour of the minority spin.", "The remaining notes are on the crystal's structure and ground state.", "The magnetic order is undecided, since the lowest states are too close to rank with confidence. DFT often gives a metal weak moments that the real one lacks, so this one's may not be real."]}, "run_times": {"this_property": ["r²SCAN+rVV10 single point with band energies, 3 runs (7 atoms, 392 k-points, spin-polarised): from 11 s (bands at 46 k-points) to 24 s (bands at 320 k-points) on 16 vCPUs (AMD EPYC), summing to 51 s.", "BoltzTraP2, band interpolation and Boltzmann transport, 2 runs (7 atoms, 14 bands): 3 s (100 irreducible k-points) and 5 s (46 irreducible k-points) on 4 vCPUs (AMD EPYC).", "Together these used 14 vCPU-minutes."]}}